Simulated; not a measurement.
{"material": "amorphous As₂₂In₁₈Se₆₀", "nominal_atomic_percent": {"As": 22.0, "In": 18.0, "Se": 60.0}, "how_its_cells_were_made": "A learned potential (a NEP) cooled 6 melts of about 100 atoms (starting temperature 1200 K) at 0.7 to 2.1 K/ps, under 0.3 GPa, and another, PET-MAD, annealed them. VASP, in r²SCAN+rVV10 without spin, then relaxed each glass's atoms and volume at 0 K. The melts were cooled under a load, which was chosen to bring six trial glasses near their measured densities. So fast a quench leaves more disorder than a real glass has, and the composition may really crystallise or unmix.", "cell": "Number 4 of 5. One cell's values scatter about the glass's.", "atoms_in_the_cell": {"As": 22, "In": 18, "Se": 60}, "structure": {"method": "A learned potential's quench, last relaxed in r²SCAN+rVV10 by our DFT code.", "cubic_cell_side_angstrom": 14.241, "positions_angstrom": {"As": [[2.32, 13.8, 5.95], [10.64, 9.54, 8.93], [11.96, 11.41, 6.85], [10.19, 9.07, 11.36], [8.59, 6.0, 12.11], [5.9, 8.2, 1.66], [13.6, 0.99, 7.08], [11.13, 6.36, 0.11], [5.23, 2.32, 13.87], [13.26, 7.9, 7.3], [0.78, 12.38, 12.1], [2.47, 7.77, 3.32], [2.2, 5.68, 1.82], [6.86, 3.24, 1.3], [3.72, 1.12, 3.09], [10.55, 12.25, 2.53], [9.96, 2.27, 8.85], [1.6, 6.18, 10.81], [5.77, 12.91, 7.76], [6.53, 13.65, 1.24], [3.85, 10.24, 7.07], [9.17, 5.89, 3.73]], "In": [[5.99, 2.17, 10.2], [11.47, 4.0, 5.88], [12.35, 14.04, 14.06], [11.88, 13.22, 10.49], [13.1, 2.21, 10.76], [2.05, 9.2, 9.52], [0.39, 8.32, 14.07], [6.05, 11.07, 4.48], [5.43, 6.05, 4.69], [8.39, 12.65, 10.63], [2.06, 1.89, 12.57], [3.45, 6.07, 7.79], [5.19, 13.17, 11.78], [12.93, 0.46, 3.51], [13.06, 6.84, 3.34], [9.95, 1.62, 1.98], [7.69, 5.11, 7.26], [4.61, 2.97, 6.28]], "Se": [[11.1, 1.07, 12.03], [14.2, 4.92, 2.03], [3.53, 0.63, 10.79], [5.92, 7.04, 7.17], [2.25, 6.57, 13.88], [11.97, 3.64, 8.84], [6.84, 3.8, 5.13], [9.76, 6.25, 6.08], [12.54, 1.96, 1.35], [7.5, 11.91, 6.45], [7.04, 1.28, 2.79], [0.44, 8.87, 2.73], [0.3, 3.68, 12.22], [8.21, 7.92, 10.62], [14.2, 14.21, 9.9], [6.89, 0.76, 8.12], [1.62, 10.76, 13.92], [10.66, 4.05, 3.27], [12.97, 12.4, 2.09], [8.21, 3.96, 9.51], [5.2, 11.21, 13.48], [6.12, 11.57, 9.81], [12.89, 10.61, 8.94], [6.7, 8.45, 3.92], [12.21, 9.42, 5.6], [3.1, 4.9, 5.26], [3.69, 9.14, 1.81], [9.75, 2.13, 6.51], [7.39, 11.73, 2.34], [12.1, 8.59, 14.15], [3.5, 11.14, 4.88], [0.21, 8.26, 11.07], [10.94, 5.59, 11.99], [9.4, 11.06, 12.42], [3.43, 9.94, 12.61], [3.13, 2.85, 0.6], [1.61, 14.21, 3.6], [7.35, 0.44, 11.99], [5.39, 3.91, 12.18], [3.78, 7.31, 10.28], [13.59, 2.47, 5.11], [1.73, 1.46, 7.31], [2.52, 11.58, 8.62], [4.19, 3.57, 8.71], [13.76, 13.06, 5.87], [0.87, 14.09, 13.79], [0.9, 5.55, 8.63], [8.81, 3.09, 0.04], [2.2, 8.45, 6.94], [13.49, 5.97, 5.8], [10.34, 14.11, 4.11], [4.2, 13.38, 1.87], [5.3, 5.9, 1.95], [11.38, 7.26, 8.71], [4.61, 0.49, 5.37], [10.04, 13.08, 8.74], [8.88, 7.17, 14.24], [9.77, 13.46, 0.58], [10.61, 7.62, 2.88], [12.71, 11.71, 12.5]]}}, "density": {"method": "The volume that VASP's r²SCAN+rVV10 gave after the learned potential's quench.", "known_error": "It was about 4% under the measured density in 32 chalcogenide glasses and films.", "g_per_cm3": 4.86}, "thermal_conductivity": {"method": "Calculated by the harmonic theory of Allen and Feldman, in r²SCAN+rVV10 without spin, by our plane-wave PAW DFT code. That relaxed the cell's atoms again at its volume, to 0.003 eV/Å, and found its force constants by perturbation theory, at 300 eV and Γ. They were interpolated to 4×4×4 wavevectors. The long-ranged forces of the Born charges are left out in this cell, where the filled and empty levels at that k-point, which may be a defect's, lie within 0.5 eV, and the levels there are smeared by 0.05 eV. A mode's diffusivity sums its couplings to the others by the heat flux, and we gave that sum's delta function a Gaussian's standard deviation of 0.39 meV, which is four spacings of the lower half of the modes. The modes have Bose–Einstein statistics, and the structure is frozen at every temperature. Anharmonicity, the long free paths of sound waves, any electrons' heat and a film's interfaces are left out.", "known_error": "It usually reads low, and it failed its check on changes. For about 35 chalcogenide glasses and films at room temperature, it gave a median of about 0.75 of the measured value, and 0.6 to 1.15 for eight in ten. Most bulk selenides read about 0.7, as did Ge₂Sb₂Te₅, the best-measured film, while one laboratory's films and two Te-rich glasses mostly read high. It followed the changes among bulk Ge–Ga–Se glasses, but among like tellurides it did worse than assuming none. Other temperatures are unchecked, and many such glasses soften or crystallise below 600 K.", "at_300_k_w_per_m_k": 0.155, "along_x_y_and_z_at_300_k_w_per_m_k": [0.151, 0.138, 0.174], "by_temperature_w_per_m_k": {"100 K": 0.138, "150 K": 0.148, "200 K": 0.152, "250 K": 0.153, "300 K": 0.155, "400 K": 0.156, "500 K": 0.156, "600 K": 0.157}}, "notes_on_the_results": {"remarks": ["1 of the 6 melts showed Bragg peaks at first, and ended amorphous only when cooled again, faster.", "One melt gave no relaxation. The relaxation stalled."]}, "run_times": ["r²SCAN+rVV10 relaxation, perturbation theory and Allen–Feldman sums in our DFT code (100 atoms): 987 s on 16 vCPUs (AMD EPYC)."]}